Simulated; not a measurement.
{"formula": "Bi12SnO20", "space_group": "I23", "property": "refractive index and optical absorption", "method": {"name": "r²SCAN by independent particles, moved to HSE06's gap, without excitons, local fields, phonons or spin–orbit coupling", "program": "dft", "known_error": "In our tests on 54 crystals with direct gaps over 1.2 eV, it missed the refractive index measured below the gap by 3% on average, while Abbe numbers were about a quarter too high, and absorption near the edge was often only half the measured."}, "notes": ["If p, d or f levels of Bi form a band edge, spin–orbit coupling mixes them, which can brighten a weak or forbidden transition, though not one that parity forbids.", "The onsets share the error of HSE06's gap. In our tests on 56 compounds of Tl, Pb or Bi, HSE06 without spin–orbit coupling missed the measured gap by 0.5 eV on average, and was usually too wide.", "Coordinates of k are in the reciprocal axes of the conventional cell.", "The remaining notes are on the crystal's structure and ground state.", "With spin–orbit coupling a gap in r²SCAN is usually too narrow, so it needn't be nearer the real one than the gap without."], "caution": "Some of these results are doubtful; see the notes after them.", "structure": {"cell": {"a": 10.26}, "sites": [["Bi", "24f", 0.0153, 0.1767, 0.3198], ["Sn", "2a", 0, 0, 0], ["O", "8c", 0.1888, 0.1888, 0.1888], ["O", "8c", 0.3894, 0.3894, 0.3894], ["O", "24f", 0.0119, 0.3661, 0.7455]], "relaxed_in": "r²SCAN", "starting_structure": "a calculated one from the Materials Cloud three-dimensional crystals database, as copied in the data set Massive Atomic Diversity"}, "values": {"refractive_index_at_long_wavelengths": 2.33, "electronic_permittivity": 5.42, "refractive_index_at_589_nm": 2.43, "abbe_number": 18, "onset_of_direct_absorption_at_1_per_μm_eV": 3.98, "onset_above_band_gap_eV": 0.47, "onset_of_direct_absorption_at_10_per_μm_eV": 4.12, "direct_absorption_at_589_nm_per_μm": 0, "efficiency_of_an_ideal_solar_cell_0.5_μm_thick_by_direct_absorption_percent": 0.0}, "ground_state": {"method": "r²SCAN", "program": "dft", "energy_above_hull_meV_per_atom": 16, "magnetic_order": "none"}, "notes_on_the_results": {"notes": ["Every transition is moved up by 0.71 eV, which makes the least direct gap 3.97 eV, as in HSE06. The band gap in HSE06 is 3.51 eV, and without phonons nothing is absorbed between the two.", "The transition across r²SCAN's least direct gap, at a point near k = (0.67, 0, 0), is weak: its Kane energy 2|p|²/m is 0.10 eV, as a mean over polarisations. The first transition at that point whose mean Kane energy is 1 eV or more lies 0.33 eV higher.", "Up to 11 eV, the mean ε₂, smoothed, has a peak of 8.7 at 6.4 eV.", "Spin–orbit coupling, which is left out, narrows the least direct gap by 0.52 eV, and may move the onsets by as much.", "The remaining notes are on the crystal's structure and ground state.", "The ground state's band edges weren't searched for again with spin–orbit coupling, so its gap with that may be too wide.", "Without spin–orbit coupling, a wide gap in r²SCAN of an oxide of Bi is typically within about 10% of the measured edge of absorption."]}, "run_times": {"this_property": ["HSE06 single point with band energies (33 atoms, 3×3×3 k-mesh, bands at 1 k-point): 68 s on 16 vCPUs (AMD EPYC).", "r²SCAN single point with independent-particle optics, 2 runs (33 atoms, 32 k-points): 54 s (1 k-point for the optics, 55 empty bands) and 13 min (110 empty bands) on 4 vCPUs (AMD EPYC).", "Together these used 75 vCPU-minutes."]}}